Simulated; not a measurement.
{"formula": "MnVI6", "space_group": "C2/m", "property": "magnetic ground state among collinear orders", "method": {"name": "r²SCAN+U+rVV10 (U = 1.7 eV on Mn and 1 eV on V)", "program": "dft", "known_error": "On oxides and halides with a U in our tests, it told rightly whether a magnet has a net moment or is an antiferromagnet in 158 of 184, missed measured ordered moments by 0.3 μB on average, and gave an order to 10 of 11 that really have none. Its competing phases and elements may have used any of our builds. Put on one zero, their energies agreed within 0.13 meV per atom in nine of ten, but about one magnetic run in fifty ended in another state."}, "notes": ["The moments are spins alone, and a site's is that within a sphere whose radius is about 0.4 of its atom's shortest bond.", "A label such as I1 counts that element's sites, in the structure's order.", "The values with spin–orbit coupling rest on a further run, with no atom moved and the spins started along c. All the others leave it out.", "The polarisation is averaged over about 0.1 eV.", "Moments that are too large can reverse the polarisation's sign, as they do in iron."], "caution": "Some of these results are doubtful; see the notes after them.", "structure": {"cell": {"a": 7.009, "b": 11.914, "c": 6.79, "beta": 91.72}, "sites": [["Mn", "2a", 0, 0, 0], ["V", "2c", 0, 0, 0.5], ["I", "4i", 0.3194, 0, 0.756], ["I", "8j", 0.1586, 0.1617, 0.2645]], "relaxed_in": "r²SCAN+U+rVV10 (U = 1.7 eV on Mn and 1 eV on V)", "starting_structure": "a calculated one from the Alexandria database"}, "values": {"magnetic_order": "ferromagnetic", "kind_of_order_is_decided_in_this_method": true, "net_moment_μB_per_formula_unit": 6.02, "magnetisation_T": 0.25, "site_moments_μB": {"Mn": 4.42, "V": 2.01, "I1": -0.08, "I2": -0.11}, "spin_polarisation_at_fermi_level_percent": 84, "with_spin_orbit": {"sizes_of_spin_moments_μB": {"Mn": 4.44, "V": 2.02}, "net_spin_moment_μB_per_formula_unit": 6.46}, "without_it_on_the_same_k_points": {"sizes_of_spin_moments_μB": {"Mn": 4.42, "V": 2.02}, "net_spin_moment_μB_per_formula_unit": 6.01}, "list_of_orders": [{"order": "parallel spins", "energy_meV_per_magnetic_atom": 0}, {"order": "spins opposed in none of the Mn–V pairs at 3.40 Å, none of the V–V pairs at 6.79 Å and 1/4 of the Mn–Mn pairs at 6.91 Å", "energy_meV_per_magnetic_atom": 14.3}, {"order": "spins opposed in half of the Mn–V pairs at 3.40 Å, all of the V–V pairs at 6.79 Å and all of the Mn–Mn pairs at 6.91 Å", "energy_meV_per_magnetic_atom": 17.6}, {"order": "Mn opposed to V (spins opposed in all of the Mn–V pairs at 3.40 Å, none of the V–V pairs at 6.79 Å and none of the Mn–Mn pairs at 6.91 Å)", "energy_meV_per_magnetic_atom": 24}]}, "ground_state": {"method": "r²SCAN+U+rVV10", "program": "dft", "energy_above_hull_meV_per_atom": 88}, "notes_on_the_results": {"notes": ["By their coarse meshes of k-points, the list's energies can be several meV off.", "The crystal's relaxation moved far from the starting structure.", "This is the lowest state found from 16 collinear starts. The list's distances and energies, per Mn or V atom, are from rougher runs with fewer k-points, on the structure relaxed from parallel spins. With the two compared states relaxed and with the full k-points, the best other state of short period (spins opposed in half of the Mn–V pairs at 3.40 Å, all of V–V at 6.79 Å and all of Mn–Mn at 6.91 Å) lies 12.4 meV per Mn or V atom higher. An order that turns over less often, as with two layers up and two down, or unevenly, as with one spin in four, lies closer to parallel spins, at +8.7 meV per Mn or V atom with the full k-points, but isn't counted as the best other state. The list leaves out further states, from +25 up.", "The electrons with a U may settle in several states, and this is the lowest that a search found in this cell.", "The minority spin has a gap of 2.19 eV, with the Fermi level within 0.05 eV of its lower edge.", "The crystal comes out as a metal with its U, which suits insulators: a U favours moments, and an order of charges or orbitals that would open a gap can be missed."]}}